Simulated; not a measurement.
{"formula": "CoAlGe", "space_group": "Pnma", "property": "plasma frequency and Fermi velocity", "method": {"name": "r²SCAN", "program": "The DFT code and BoltzTraP2 26.3.1", "known_error": "In our tests on 28 metals, its plasma frequencies missed the measured ones by 13% in the median and were mostly too high, most of all in the magnets Fe and FeSn, at 1.7 and 2.6 times the measured."}, "notes": ["BoltzTraP2 interpolated the bands from 1395 irreducible k-points. The sums over the Fermi surface are at 300 K, without spin–orbit coupling. The plasma frequency is Drude's, unscreened. All electrons are taken to have one mean free path λ, which isn't calculated. Correlations that make electrons heavier are left out.", "These are the figures of the magnetic order that is given, and can change much with that order.", "The remaining notes are on the crystal's structure and ground state.", "r²SCAN puts the magnetic metals Cr, Fe and Co too low in energy beside many of their compounds, so one that has been made can seem unstable, most of all where that element is among its competing phases."], "caution": "The crystal's structure or ground state is in some doubt; see the notes after the results.", "values": {"plasma_frequency_eV": 3.83, "rms_fermi_velocity_1e5_m_per_s": 3.94, "resistivity_times_mean_free_path_1e-16_ohm_m2": 14.6, "lowest_plasma_frequency_eV": 3.73, "highest_plasma_frequency_eV": 3.97, "resistivity_times_mean_free_path_along_best_axis_1e-16_ohm_m2": 13.3, "resistivity_times_mean_free_path_along_worst_axis_1e-16_ohm_m2": 18.0, "spin_polarisation_of_current_percent": 14}, "structure": {"cell": {"a": 7.744, "b": 3.936, "c": 5.594}, "sites": [["Co", "4c", 0.1153, 0.25, 0.0102], ["Al", "4c", 0.3726, 0.25, 0.7703], ["Ge", "4c", 0.363, 0.25, 0.2544]], "relaxed_in": "r²SCAN", "starting_structure": "a calculated one from the Alexandria database"}, "ground_state": {"method": "r²SCAN", "program": "dft", "energy_above_hull_meV_per_atom": 133, "magnetic_order": "ferromagnetic", "kind_of_order_is_decided_in_this_method": false}, "notes_on_the_results": {"notes": ["The plasma frequency is 3.97 eV along c, 3.78 along b and 3.73 along a, with a root mean square of 3.83.", "The resistivity times λ is 13.3 × 10⁻¹⁶ Ω m² along b, 13.3 along c and 18.0 along a, with a harmonic mean of 14.6.", "The mean plasma frequency is 2.89 eV for the majority spin and 2.51 eV for the minority spin, which add in squares. In these sums the two spins have 0.27 and 0.24 states per eV and atom, with root-mean-square velocities of 4.08 and 3.78 × 10⁵ m/s. With one relaxation time, the current's spin polarisation is 14%, in favour of the majority spin.", "The remaining notes are on the crystal's structure and ground state.", "Another structure of this formula, one built by analogy with a form of MnAlGe, in space group P4/nmm, lies 37 meV per atom below the crystal.", "The magnetic order is undecided, since the lowest states are too close to rank with confidence. DFT often gives a metal weak moments that the real one lacks, so this one's may not be real."]}, "run_times": {"this_property": ["r²SCAN single point with band energies, 8 runs (12 atoms, 540 k-points, spin-polarised): from 21 s (bands at 84 k-points) to 48 s (bands at 320 k-points) on 16 vCPUs, summing to 4.9 min.", "BoltzTraP2, band interpolation and Boltzmann transport, 4 runs (12 atoms, 16 bands): from 5 s (84 irreducible k-points) to 12 s (1,395 irreducible k-points) on 4 vCPUs (AMD EPYC), summing to 31 s.", "Together these used 80 vCPU-minutes."]}}